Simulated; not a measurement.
{"formula": "Al2O3", "space_group": "C2/c", "property": "relaxed structure and formation energy", "method": {"name": "r²SCAN", "program": "dft", "known_error": "On oxides and halides in our tests, it missed measured formation enthalpies by 0.07 eV per atom and volumes by 1% on average. Its competing phases and elements may have used any of our builds. Put on one zero, their energies agreed within 0.13 meV per atom in nine of ten, but about one magnetic run in fifty ended in another state."}, "notes": ["A learned potential took the relaxation's first steps, and DFT finished it. No distortion of lower symmetry was looked for, except any that an order of spins or orbitals brings, so the crystal may be unstable against one.", "The hull is built from a list of measured and predicted phases of these elements, in the same method. Most of those were relaxed by a learned potential and then loosely by DFT, which in a few left the potential's cell as it was.", "A label such as Al1 counts that element's sites, in the structure's order.", "The formation energy is relative to fcc Al and O₂ molecules.", "The gap in r²SCAN is typically 20 to 30% too narrow, by our tests."], "caution": "Some of these results are doubtful; see the notes after them.", "structure": {"cell": {"a": 7.93, "b": 7.917, "c": 12.293, "beta": 107.69}, "sites": [["Al", "4a", 0, 0, 0], ["Al", "4e", 0, 0.1242, 0.25], ["Al", "8f", 0.0892, 0.2595, 0.6599], ["Al", "8f", 0.1652, 0.4864, 0.3421], ["Al", "8f", 0.1725, 0.3646, 0.0825], ["O", "8f", 0.0047, 0.238, 0.9951], ["O", "8f", 0.0791, 0.4983, 0.6695], ["O", "8f", 0.0909, 0.0128, 0.6637], ["O", "8f", 0.1505, 0.2659, 0.8251], ["O", "8f", 0.1733, 0.2571, 0.3239], ["O", "8f", 0.2405, 0.0085, 0.0042]], "relaxed_in": "r²SCAN", "before_relaxation": {"source": "a calculated one from the Alexandria database", "space_group": "C2/c", "cell": {"a": 8.007, "b": 7.994, "c": 12.413, "beta": 107.65}, "sites": [["Al", "4a", 0, 0, 0], ["Al", "4e", 0, 0.1244, 0.25], ["Al", "8f", 0.0894, 0.2597, 0.6598], ["Al", "8f", 0.165, 0.4862, 0.3423], ["Al", "8f", 0.1727, 0.3638, 0.0823], ["O", "8f", 0.0044, 0.2379, 0.995], ["O", "8f", 0.0791, 0.4985, 0.6691], ["O", "8f", 0.0907, 0.0127, 0.6637], ["O", "8f", 0.1503, 0.2661, 0.8249], ["O", "8f", 0.1733, 0.2573, 0.3236], ["O", "8f", 0.2405, 0.0088, 0.0042]]}}, "values": {"formation_energy_eV_per_atom": -3.265, "energy_above_hull_meV_per_atom": 44, "cohesive_energy_eV_per_atom": 6.41, "band_gap_eV": 5.26, "density_g_per_cm3": 3.68, "volume_Å3_per_atom": 9.19, "magnetic_order": "none", "dimensions_of_bonding": 3, "is_polar": false, "nearest_neighbours_Å": {"Al–O": 1.75}, "neighbours": {"Al1, Al3 and Al4": "6 O at 1.82 to 2.03 Å [AlO₆ octahedron, uneven bonds, angles 81 to 102°]", "Al2 and Al5": "4 O at 1.75 to 1.83 Å [AlO₄ tetrahedron, angles 106 to 116°]", "O1, O5 and O6": "3 Al at 1.75 to 1.89 Å", "O2, O3 and O4": "4 Al at 1.81 to 2.03 Å"}, "shortest_distances_of_other_pairs_Å": {"Al–Al": 2.76}, "lowest_mixture_of_other_formulas": [{"formula": "Al5O8", "space_group": "P6_3mc", "share_of_atoms": 0.975, "formation_energy_eV_per_atom": -3.071, "structure_is_from": "the Materials Project"}, {"formula": "Al", "share_of_atoms": 0.025}], "energy_above_that_mixture_meV_per_atom": -270}, "measured": ["Measured on Al2O3 (phase not stated): band gap 9.2 eV.", "Measured on Al2O3 (phase not stated): band gap 9.0 eV (bulk).", "Measured on Al2O3 (sapphire, R-3c): band gap 9.0 eV.", "Measured on Al2O3 (phase not stated): cohesive energy 6.428 eV per atom.", "Measured on Al2O3 (phase not stated): cohesive energy 3076 kJ/mol (298 K, standard enthalpy of atomisation).", "Measured on Al2O3 (phase not stated): cohesive energy 3077 kJ/mol, or 6.378 eV per atom (298 K, atomisation enthalpy at 25 C, from thermochemical cycle).", "Measured on Al2O3 (phase not stated): density 4 g/cm³ (fiber).", "Measured on Al2O3 (phase not stated): density 3.97 g/cm³ (fibre).", "Measured on Al2O3 (phase not stated): density 3.97 g/cm³ (298 K, fiber).", "Measured on Al2O3 (phase not stated): formation enthalpy -1669.8 kJ/mol (298 K).", "Measured on Al2O3 (phase not stated): formation enthalpy -399 kcal/mol, or -3.46 eV/atom.", "Measured on Al2O3 (phase not stated): formation enthalpy -1676 kJ/mol (298.15 K).", "Measured on Al2O3 (R-3c): volume 8.47 Å³/atom (300 K, diffraction).", "Measured on Al2O3 (R-3c): volume 8.50 Å³/atom (diffraction)."], "notes_on_the_results": {"notes": ["Through its 6 O, Al1 shares edges with 4 Al, and corners with 6 Al (Al–O–Al 119 to 126°). Through their 4 O, Al2 and Al5 each share corners with 10 Al (Al–O–Al 119 to 129°). Through their 6 O, Al3 and Al4 each share edges with 5 Al, and corners with 6 Al (Al–O–Al 119 to 129°).", "The crystal lies 44 meV per atom above another structure of this formula, a measured one (COD 2300448) in space group R-3c. That structure has a formation energy of −3.308 eV per atom and 8.5 Å³ per atom, and is listed with 10 atoms in its primitive cell. On its own mesh of k-points, that structure's gap is 7.1 eV in r²SCAN.", "No moments survive from a start with parallel spins.", "Whether the band gap is direct is left open, since the calculated cell is nearly 3 copies of a smaller one, whose bands it folds together."]}, "run_times": {"relaxation_and_ground_state": ["The learned potential PET-MAD, first guess at the structure, which DFT may not use (40 atoms): 19 s on 4 vCPUs (AMD EPYC).", "r²SCAN single point, 2 runs (40 atoms): 7 s (24 k-points, spin-polarised) and 12 s (120 k-points) on 16 vCPUs (AMD EPYC).", "r²SCAN relaxation (40 atoms, 24 k-points, 4 steps): 8 s on 16 vCPUs (AMD EPYC).", "r²SCAN single point with band energies, 2 runs (40 atoms, 24 k-points): 8 s (bands at 10 k-points) and 15 s (bands at 58 k-points) on 16 vCPUs (AMD EPYC).", "Together these used 15 vCPU-minutes."]}}